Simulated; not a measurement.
{"formula": "SrCaRuO4", "space_group": "I4mm", "property": "magnetocrystalline anisotropy and orbital moments", "method": {"name": "r²SCAN with spin–orbit coupling, by second variation with a local stand-in for r²SCAN's exchange–correlation kernel in the spins' response", "program": "dft", "known_error": "On 20 ferromagnetic metals in our tests, given their measured structures and orders, it had the measured easy direction for 15 and the anisotropy constant within a factor of two for 10, but another order can reverse its sign."}, "notes": ["These values belong to the calculated collinear order, which may well not be the real one, and another order would have others.", "The finest k-mesh has 4,096 points, with 62 empty bands and a smearing of 0.1 eV.", "An element's sites are numbered as they come in the structure.", "The remaining notes are on the crystal's structure and ground state.", "Without a U, r²SCAN can turn an insulating oxide or halide with moments into a metal.", "r²SCAN can give a metal moments that are too large, or that the real one lacks, and can choose the wrong order."], "caution": "The crystal's structure or ground state is in some doubt; see the notes after the results.", "structure": {"cell": {"a": 3.862, "c": 12.347}, "sites": [["Sr", "2a", 0, 0, 0], ["Ca", "2a", 0, 0, 0.2934], ["Ru", "2a", 0, 0, 0.6478], ["O", "2a", 0, 0, 0.479], ["O", "2a", 0, 0, 0.8098], ["O", "4b", 0, 0.5, 0.1516]], "relaxed_in": "r²SCAN", "starting_structure": "a calculated one from the Alexandria database"}, "values": {"anisotropy_constant_MJ_per_m3": null}, "ground_state": {"method": "r²SCAN", "program": "dft", "energy_above_hull_meV_per_atom": 61, "magnetic_order": "ferromagnetic", "kind_of_order_is_decided_in_this_method": false}, "notes_on_the_results": {"notes": ["None of the figures below is given as a value, since it is an oxide or a halide that comes out as a metal, which is often false and then spoils the anisotropy.", "Spin–orbit coupling is added to the collinear state by second variation. In r²SCAN the spin moments within atomic spheres are Ru 1.09, O1 0.04, O2 0.03, O3 0.20 μB. The net spin moment gives μ₀M = 0.25 T.", "The easy axis comes out as c. Spins at right angles to it, along a, cost 1.51 meV per magnetic atom more, so K = 2.63 MJ/m³, to within about 0.11 from the k-points and their smearing.", "Orbital moments within atomic spheres, in second variation, with the spins along c and then along a, and positive where parallel to the atom's spin: Ru 0.039 and 0.027; O1 0.005 and 0.002; O2 0.006 and 0.003; O3 0.006 and 0.004 μB.", "The remaining notes are on the crystal's structure and ground state.", "The magnetic order is undecided, since the lowest states are too close to rank with confidence.", "The Ru ions lie on a symmetry axis and, by a rough count from the net moment, may have their d level partly filled, and no run started from a Jahn–Teller distortion that alternates from ion to ion. So r²SCAN could have missed a gap that needs such a distortion, or an order of the orbitals or charges.", "The ground state leaves out spin–orbit coupling, which is strong on Ru, and can change or remove the moments, and with them the order and any gap."]}, "run_times": {"this_property": ["r²SCAN single point with force-theorem magnetic anisotropy (7 atoms, 512 k-points, spin-polarised): 2.4 min on 4 vCPUs (Intel Xeon).", "r²SCAN single point with force-theorem magnetic anisotropy (7 atoms, 512 k-points, 4,096-point k-mesh for the non-self-consistent bands, spin-polarised): 52 s on 16 vCPUs (AMD EPYC).", "pymatgen, Ewald sums of magnetic dipoles: 2 s on 4 vCPUs (Intel Xeon).", "Together these used 24 vCPU-minutes."]}}